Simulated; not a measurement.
{"formula": "CaNbO3", "space_group": "R3c", "property": "surface energy and work function", "of": {"face": "(1 0 -1 1)", "terminations": ["O, with Nb at 0.78 Å, O at 1.56 Å and Ca at 1.86 Å beneath it as cut", "O, with Ca at 0.10 Å beneath it as cut"]}, "method": {"name": "r²SCAN on a slab", "program": "dft", "known_error": "In our r²SCAN tests on four faces of Fe and Ni, work functions were 0.25 to 1.0 eV too low, and Fe's mean surface energy matched measurement; other magnets' are untested."}, "notes": ["The slab was started in the crystal's magnetic order, and no other was tried at the face.", "The surface stress is rough: in our test on one face of a metal, it went from 0.8 to 1.9 N/m with the mesh and the thickness.", "The slab's two sides differ, so its energy and stress are their means, and any pair of numbers is in the order of the terminations.", "The slab is bare and stoichiometric. A learned potential (PET-OMat) chose its cut and starting positions, from which r²SCAN relaxed it, with its middle held. A reconstruction may have been missed, and no other thickness was tried.", "The remaining notes are on the crystal's structure and ground state.", "Without a U, r²SCAN can turn an insulating oxide or halide with moments into a metal.", "r²SCAN can give a metal moments that are too large, or that the real one lacks, and can choose the wrong order."], "caution": "Some of these results are doubtful; see the notes after them.", "structure": {"cell": {"a": 5.6, "c": 13.708}, "sites": [["Ca", "6a", 0, 0, 0], ["Nb", "6a", 0, 0, 0.2358], ["O", "18b", 0.0898, 0.3376, 0.3162]], "relaxed_in": "r²SCAN", "starting_structure": "a calculated one from the Open Quantum Materials Database", "slab": {"atoms": 30, "thickness_A": 13.7, "surface_cell": {"a": 5.6, "b": 5.6, "gamma": 120.0}}}, "values": {"mean_surface_energy_J_per_m2": 1.55, "work_function_eV": [4.1, 1.78], "mean_tensile_surface_stress_averaged_over_directions_N_per_m": -0.4, "outer_atoms_move_out_from_slab_middle_A": [{"O": -0.11}, {"O": -0.64}]}, "ground_state": {"method": "r²SCAN", "program": "dft", "energy_above_hull_meV_per_atom": 84, "magnetic_order": "ferromagnetic", "kind_of_order_is_decided_in_this_method": false}, "notes_on_the_results": {"notes": ["Those differ slightly, which adds to the error of any difference between the runs, and can by itself fail a check.", "Relaxing moves O atoms by up to 1.5 Å, so the values are of a face that has rearranged, and may no longer end as it was cut.", "The cut breaks 11.1 Ca–O (2.37 to 2.63 Å) and 11.1 Nb–O (2.02 to 2.04 Å) bonds per nm², besides 7.4 Ca–O (3.04 Å) contacts, for the two new faces together.", "Another cut of this face gives 1.41 J/m², as the mean of its two sides.", "Another cut of this face, which the learned potential puts about as low or lower, wasn't calculated to the end or failed a check.", "The remaining notes are on the crystal's structure and ground state.", "Another structure of this formula, one from the Materials Project in space group Pnma, lies 23 meV per atom below the crystal.", "The magnetic order is undecided, since a rougher run with opposed spins, which are slight within the atomic spheres, ended near or below parallel spins and wasn't followed up."]}, "run_times": {"this_property": ["The learned potential PET-OMat, first guess at the structure, which DFT may not use (10 atoms): 8 s on 4 vCPUs (AMD EPYC).", "The learned potential PET-OMat, screening and relaxations of candidate slabs, 3 runs (at most 96 atoms): from 85 s (1 face) to 4.5 min (13 faces) on 16 vCPUs (AMD EPYC), summing to 7.3 min.", "r²SCAN relaxation in a fixed cell, 4 runs (spin-polarised, cell with vacuum): from 2.4 min (30 atoms, 49 k-points, 8 steps) to 15 min (60 atoms, 28 k-points, 9 steps) on 16 vCPUs (Intel Xeon), summing to 32 min.", "r²SCAN single point, 12 runs (spin-polarised): from 45 s (10 atoms, 1,500 k-points) to 14 min (60 atoms, 60 k-points, cell with vacuum) on 16 vCPUs, summing to 57 min.", "r²SCAN relaxation in a fixed cell (30 atoms, 49 k-points, spin-polarised, cell with vacuum, 9 steps): 25 min on 16 vCPUs (Intel Xeon).", "r²SCAN single point (30 atoms, 100 k-points, spin-polarised, cell with vacuum): 7.4 min on 16 vCPUs (Intel Xeon).", "Together these used 34 vCPU-hours.", "These runs were for 5 cuts of its faces together."]}}